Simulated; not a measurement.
{"formula": "RbFeS2", "space_group": "Immm", "property": "band gap and magnetic moments under pressure", "method": {"name": "r²SCAN+rVV10, from cells of slightly less and more volume with the shape and atoms relaxed, at 0 K", "program": "dft", "known_error": "In our tests of r²SCAN on nine mostly stiff crystals without moments, the gap's dE/d ln V was on average 1.0 eV from the measured one and its dE/dP 7 meV per GPa, though a soft crystal's error per GPa can be many times that, and those tests say nothing of a magnet's slopes."}, "notes": ["The remaining notes are on the crystal's structure and ground state.", "A real form can lie above another if it is made at high pressure or temperature. DFT can also misrank two forms, as r²SCAN puts rutile above anatase, and hcp Co above bcc.", "Without a U, the gap in r²SCAN+rVV10 of a compound with moments on an open d shell can be several times too narrow.", "r²SCAN+rVV10 can choose the wrong magnetic order, or give one to a crystal that really has none."], "caution": "Some of these results are doubtful; see the notes after them.", "structure": {"cell": {"a": 5.386, "b": 6.854, "c": 11.232}, "sites": [["Rb", "4i", 0, 0, 0.3282], ["Fe", "4e", 0.2492, 0, 0], ["S", "4g", 0, 0.257, 0], ["S", "4j", 0.5, 0, 0.1583]], "relaxed_in": "r²SCAN+rVV10", "starting_structure": "a calculated one from the Materials Project"}, "values": {"gap_slope_with_pressure_meV_per_GPa": -21.1, "gap_slope_with_log_volume_eV": 0.41, "least_direct_gap_slope_with_log_volume_eV": 0.51, "log_moment_slope_with_log_volume": 0.22, "hydrostatic_bulk_modulus_GPa": 19.3}, "ground_state": {"method": "r²SCAN+rVV10", "program": "dft", "energy_above_hull_meV_per_atom": 8, "band_gap_eV": 1.29, "magnetic_order": "antiferromagnetic"}, "notes_on_the_results": {"notes": ["With 2% less and more volume (steps of 0.02 in ln V), and the shape and atoms relaxed, in the same magnetic order, the pressure changes by +0.41 and −0.36 GPa, which is a bulk modulus of 19.3 GPa. Each 1% of volume changes a by 0.13%, b by 0.29% and c by 0.58%.", "The r²SCAN+rVV10 gap changes by −9 meV when squeezed and by +8 meV when stretched, so dE/d ln V is 0.41 eV and dE/dP is −21.1 meV per GPa.", "The least direct gap changes by −10 meV when squeezed and by +10 meV when stretched, so its dE/d ln V is 0.51 eV and its dE/dP is −26.4 meV per GPa.", "The integral of the spin density's size, which is 0.93 μB per atom, changes by −0.45% when squeezed and by +0.42% when stretched, so d ln m/d ln V is 0.22.", "Its elastic constants didn't settle whether the structure is mechanically stable, and these results are for it with its symmetry kept.", "A slope of under 1 eV in the volume is within the method's error, so even its sign is unsure.", "The remaining notes are on the crystal's structure and ground state.", "The crystal lies 8 meV per atom above another structure of this formula, one from the Materials Project in space group C2/c."]}, "run_times": {"this_property": ["r²SCAN+rVV10 relaxation in a fixed cell, 6 runs (8 atoms, 240 k-points, spin-polarised): from 14 s (1 step) to 36 s (4 steps) on 16 vCPUs (AMD EPYC), summing to 2.5 min.", "r²SCAN+rVV10 single point with band energies, 3 runs (8 atoms, 240 k-points, bands at 47 k-points, spin-polarised): 15 to 21 s each on 16 vCPUs (AMD EPYC), summing to 52 s.", "Together these used 53 vCPU-minutes."]}}